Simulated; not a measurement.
{"formula": "BiNbO4", "space_group": "P-1", "property": "point defect", "of": {"defect": "O vacancy", "site": ["O", "2i", 0.4599, 0.1701, 0.8612]}, "method": {"name": "r²SCAN supercell at one k-point, searched from several starting structures in PBEsol, corrected for its size, and set against HSE06's band edges", "program": "VASP 6.6.1, with our DFT code for the band edges and the permittivity, and pydefect 0.10.1 for the correction", "known_error": "Seven anion vacancies' levels were 0.6 eV from measured ones on average; formation energies were 0.5 eV off for Schottky and Frenkel pairs, nearly all in halides, and a like calculation of neutral oxygen vacancies was 0.8 eV off."}, "notes": ["In such a compound of Bi and Nb, HSE06's gap may be too wide as well as too narrow, and the levels' depths err with it. The edges' error also passes into the formation energies of charged states, and of those with a shallow or localised carrier.", "The remaining notes are on the crystal's structure and ground state.", "A real form can lie above another if it is made at high pressure or temperature. DFT can also misrank two forms, as r²SCAN puts rutile above anatase, and hcp Co above bcc.", "With spin–orbit coupling a gap in r²SCAN is usually too narrow, so it needn't be nearer the real one than the gap without."], "caution": "Some of these results are doubtful; see the notes after them.", "structure": {"cell": {"a": 5.543, "b": 7.651, "c": 7.973, "alpha": 77.79, "beta": 89.74, "gamma": 92.86}, "sites": [["Bi", "2i", 0.2169, 0.1667, 0.1264], ["Bi", "2i", 0.2651, 0.1219, 0.6282], ["Nb", "2i", 0.255, 0.6747, 0.1779], ["Nb", "2i", 0.2768, 0.6554, 0.6783], ["O", "2i", 0.0386, 0.8442, 0.6472], ["O", "2i", 0.0626, 0.4534, 0.7177], ["O", "2i", 0.0586, 0.894, 0.1765], ["O", "2i", 0.2011, 0.6704, 0.9515], ["O", "2i", 0.3434, 0.6808, 0.4472], ["O", "2i", 0.4209, 0.448, 0.2286], ["O", "2i", 0.4599, 0.1701, 0.8612], ["O", "2i", 0.4943, 0.104, 0.3219]], "relaxed_in": "r²SCAN", "starting_structure": "a measured one from the Crystallography Open Database"}, "values": {"host_band_gap_eV": 3.84, "stable_charges": [2, 0], "transition_levels": [{"charges": "+2/0", "above_valence_band_eV": 2.83, "below_conduction_band_eV": 1.01}], "formation_energy_with_fermi_level_at_valence_band_top_eV": {"+2": -3.56, "+1": -0.43, "0": 2.11}, "formation_energy_with_fermi_level_in_mid_gap_eV": 0.29, "growth_for_these_energies": {"favours_the_defect": "most", "chemical_potentials_from_elements_at_0_K_eV": {"O": -2.44}, "in_equilibrium_with": ["elemental Bi", "solid Nb₂O₅ from the Materials Project"]}, "opposite_growth": {"chemical_potentials_from_elements_at_0_K_eV": {"O": -1.1}, "in_equilibrium_with": ["O₂ gas at 1000 K and 1 bar"], "adds_to_formation_energy_eV": 1.34}, "capture_of_a_carrier": {"charge_before": 0, "captures": "hole", "zero_phonon_line_eV": 2.54, "relaxation_energy_eV": 0.94, "mean_phonon_energy_meV": 44, "huang_rhys_factor": null, "classical_barrier_to_nonradiative_capture_eV": 0.68, "emission_peak_if_radiative_eV": 1.6, "emission_width_at_300_K_eV": 0.58}}, "ground_state": {"method": "r²SCAN", "program": "our DFT code", "energy_above_hull_meV_per_atom": 8, "magnetic_order": "none"}, "notes_on_the_results": {"notes": ["Charges from +2 to −2 were calculated, in a supercell of 72 atoms whose images lie 9.7 Å apart. There, at one mean-value k-point, away from Γ, VASP relaxed twelve defect structures with PBEsol, and then, with r²SCAN, the best at each charge that the defect held. A relaxation stops, often at its first step in the second functional, once it is predicted to gain under 4 meV more in the first or 8 meV in the second, and that gain is counted. One that runs out of steps may have up to 50 meV left. The size correction (after Kumagai and Oba) uses a static permittivity of 23 to 68 by axis. Of three sites it is on the one that is lowest at a charge of +2, by 0.06 and 0.89 eV in PBEsol. Its other charges were started only there, and on another site its levels may differ. Of the eight sites that O has, only three were calculated.", "Aligned by the mean electrostatic potential, HSE06's valence-band top lies 0.48 eV below r²SCAN's, and its conduction-band bottom 0.33 eV above r²SCAN's, whose gap is 3.03 eV with the supercell's settings. These values leave out spin–orbit coupling, which narrows the ground state's gap by 0.11 eV. Unless it is said below, a deep level stays put while those edges move, so its depth changes by that edge's shift.", "The level (+2/0) takes more than one electron at once (negative U), and there the charge +1 lies 0.30 eV higher.", "At a charge of +2, its nearest Nb (at first 1.91 Å away) moves about 0.3 Å outwards, and its nearest Bi (at first 2.24 Å away) moves about 0.3 Å outwards. At a charge of 0, its nearest Nb (at first 1.91 Å away) moves about 0.1 Å outwards, and its nearest Bi (at first 2.24 Å away) moves about 0.5 Å inwards.", "At a charge of 0 the defect can capture a hole from the valence-band top, which frees 2.54 eV. The atoms then move, by 10.6 amu^½ Å in mass-weighted distance, and give 0.94 eV to phonons, so the emission peaks at 1.60 eV. Of that relaxation, 0.26 eV is the correction for the cell's size, mostly for the ions' polarisation beyond it. The motion and its forces are only those within the cell. By the forces that set off that motion, the phonons' mean energy is 44 meV, and so the Huang–Rhys factor is 21. That makes the band 0.48 eV wide at half its height in the cold, and 0.58 eV at 300 K. The two states' parabolas cross 0.68 eV up, which is the classical barrier to capture without light. Any error in HSE06's gap passes into these energies. This capture is at the level (+1/0), 2.54 eV above the valence-band top and 1.31 eV below the conduction-band bottom. That isn't among the levels above, since the state at a charge of +1 misses being stable by 0.30 eV where it comes nearest. In that state, with one unpaired electron and 54% of the atoms' spin on one Nb, its nearest Nb (at first 1.91 Å away) moves about 0.2 Å outwards, and its nearest Bi (at first 2.24 Å away) moves about 0.2 Å outwards. Stiff modes rule the phonons' mean energy, and far softer ones the atoms' motion, so that Huang–Rhys factor can't be trusted. The hole is taken from its band's edge, though by this method it first traps itself in this crystal, by perhaps 0.29 eV, which would lower the zero-phonon line by as much. In our tests in GaN, this method's emission peaks were 0.15 to 0.9 eV too low.", "O₂ is taken as no richer than at 1000 K and 1 bar, and all else is at 0 K. With the Fermi level less than 1.78 eV above the valence-band top its energy is below zero, so it would form until it had pushed the Fermi level back.", "The remaining notes are on the crystal's structure and ground state.", "The crystal lies 8 meV per atom above another structure of this formula, a measured one (COD 1532718) in space group Pnna.", "Without spin–orbit coupling, a wide gap in r²SCAN of an oxide of Bi is typically within about 10% of the measured edge of absorption."]}, "run_times": {"this_property": ["Our DFT code, r²SCAN single point (24 atoms, 30 k-points): 16 s on 4 vCPUs (AMD EPYC).", "Our DFT code, HSE06 single point with band energies (24 atoms, 18 k-points, bands at 1 k-point): 85 s on 16 vCPUs (AMD EPYC).", "Our DFT code, r²SCAN single point with band energies (24 atoms, 64 k-points, bands at 4 k-points): 11 s on 16 vCPUs (AMD EPYC).", "Our DFT code, r²SCAN DFPT Γ-point phonons, permittivity and Born charges with their ground state (24 atoms, 30 k-points, further k-points of its own for the field's response): 92 s on 16 vCPUs (AMD EPYC).", "pydefect, finite-size charge corrections, 17 runs: 2 to 4 s each on 4 vCPUs, summing to 43 s.", "Its runs, timed or not, include those on the perfect crystal, and any on an element, but not those behind its hull of competing phases."]}}